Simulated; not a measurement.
{"formula": "Na2NpSnSe4", "space_group": "P2/m", "property": "effective masses", "method": {"name": "r²SCAN+rVV10 without spin–orbit coupling or phonons, as the bare bands' conductivity masses, averaged over each edge's carriers at 300 K", "program": "The DFT code and BoltzTraP2 26.3.1", "known_error": "We have no test on magnets or on bands as narrow as its electrons', whose masses depend strongly on the functional, and whose real carriers often hop as small polarons."}, "notes": ["A carrier's mass is the harmonic mean over directions.", "The distance to the next band is the least at one k-point, among the states within 0.1 eV of the edge.", "The moments are held in their order, which a real crystal may have lost at 300 K. Another order, even of nearly the same energy, can halve or double a heavy mass.", "In reality an actinide's 5f bands are much changed by spin–orbit coupling and by correlation, which are left out, so the figures for any edge that is made of them are only a rough guide.", "The remaining notes are on the crystal's structure and ground state.", "A partly filled 5f shell has several states in r²SCAN, and a calculation can end in one that is up to 0.1 eV per atom above the lowest, with another gap and another ranking of the magnetic orders.", "The ground state's moments on neptunium are the spins alone, without the orbital moments that spin–orbit coupling brings. The real moments on neptunium, and their order, may be quite different, or they may vanish.", "r²SCAN puts the filled 5f levels of neptunium too high and the empty ones too low, so the real gap may be much wider than r²SCAN's.", "r²SCAN+rVV10 can choose the wrong magnetic order, or give one to a crystal that really has none."], "caution": "Some of these results are doubtful; see the notes after them.", "structure": {"cell": {"a": 7.14, "b": 4.188, "c": 7.402, "beta": 109.19}, "sites": [["Na", "1a", 0, 0, 0], ["Na", "1f", 0, 0.5, 0.5], ["Np", "1e", 0.5, 0.5, 0], ["Sn", "1g", 0.5, 0, 0.5], ["Se", "2m", 0.2674, 0, 0.7645], ["Se", "2n", 0.2672, 0.5, 0.2385]], "relaxed_in": "r²SCAN+rVV10", "starting_structure": "a calculated one from the Alexandria database"}, "values": {"electron_mass_mₑ": 5.5, "electron_masses_by_direction_mₑ": {"along b": 3.3, "at 11° from c": 4.6, "at 11° from the normal to the bc plane": 44}, "electron_density_of_states_mass_mₑ": 10, "effective_density_of_conduction_states_at_300_K_per_cm3": 8.4e+20, "distance_to_the_next_conduction_band_of_its_spin_eV": 0.0, "hole_mass_mₑ": 0.88, "hole_masses_by_direction_mₑ": {"at 4° from the normal to the ab plane": 0.39, "along b": 1.7, "at 4° from a": 4.2}, "hole_density_of_states_mass_mₑ": 2.5, "effective_density_of_valence_states_at_300_K_per_cm3": 9.6e+19, "distance_to_the_next_valence_band_of_its_spin_eV": 0.07}, "ground_state": {"method": "r²SCAN+rVV10", "program": "dft", "energy_above_hull_meV_per_atom": 21, "magnetic_order": "antiferromagnetic"}, "notes_on_the_results": {"notes": ["The gap of these bands, 0.30 eV, is well under HSE06's, 0.87, so their edges may be other states than the real ones, or have other shapes.", "The magnetic cell is twice as large as the crystal's primitive cell. That folds the bands, so the next band can be the same one, brought from another wavevector."]}, "run_times": {"this_property": ["r²SCAN+rVV10 single point with band energies, 7 runs (16 atoms, 100 k-points, spin-polarised): from 47 s (bands at 42 k-points) to 4.3 min (bands at 320 k-points) on 16 vCPUs, summing to 19 min.", "BoltzTraP2, band interpolation and Boltzmann transport (16 atoms, 10 bands, 807 irreducible k-points): 34 s on 4 vCPUs (AMD EPYC).", "Together these used 5.0 vCPU-hours."]}}